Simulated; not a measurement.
{"formula": "Pa2BrCl8", "space_group": "C2/m", "property": "effective masses", "method": {"name": "r²SCAN+rVV10 without spin–orbit coupling or phonons, as the bare bands' conductivity masses, averaged over each edge's carriers at 300 K", "program": "The DFT code and BoltzTraP2 26.3.1"}, "notes": ["A carrier's mass is the harmonic mean over directions.", "The distance to the next band is the least at one k-point, among the states within 0.1 eV of the edge.", "A density-of-states mass is that of one band with both spins which would hold as many carriers.", "The moments are held in their order, which a real crystal may have lost at 300 K. Another order, even of nearly the same energy, can halve or double a heavy mass.", "Values are capped at 50 mₑ. A heavier mass is only rough, and the interpolation's noise can make it far too light.", "In reality an actinide's 5f bands are much changed by spin–orbit coupling and by correlation, which are left out, so the figures for any edge that is made of them are only a rough guide.", "Coordinates of k are in the reciprocal axes of the conventional cell.", "The remaining notes are on the crystal's structure and ground state.", "Few compounds of Pa have been made, so a missing competing phase is likelier than usual.", "A partly filled 5f shell has several states in r²SCAN, and a calculation can end in one that is up to 0.1 eV per atom above the lowest, with another gap and another ranking of the magnetic orders.", "r²SCAN puts the filled 5f levels of protactinium too high and the empty ones too low, so the real gap may be much wider than r²SCAN's, as it was by 1.5 to 2 eV in our tests of three dioxides.", "r²SCAN+rVV10 can choose the wrong magnetic order, or give one to a crystal that really has none."], "caution": "Some of these results are doubtful; see the notes after them.", "structure": {"cell": {"a": 7.406, "b": 11.39, "c": 9.039, "beta": 98.72}, "sites": [["Pa", "4i", 0.1333, 0, 0.7163], ["Br", "2a", 0, 0, 0], ["Cl", "4i", 0.2148, 0, 0.4367], ["Cl", "4i", 0.4671, 0, 0.8116], ["Cl", "8j", 0.1205, 0.22, 0.7115]], "relaxed_in": "r²SCAN+rVV10", "starting_structure": "a calculated one from the Alexandria database"}, "values": {"electron_mass_mₑ": 4.3, "electron_masses_by_direction_mₑ": {"along c": 1.5, "normal to the bc plane": "over 50", "along b": "over 50"}, "electron_density_of_states_mass_mₑ": 7.2, "effective_density_of_conduction_states_at_300_K_per_cm3": 4.8e+20, "conduction_bottom_at": "zone-boundary point k = (0.5, 0.5, −0.5)", "distance_to_the_next_conduction_band_of_its_spin_eV": 0.12, "distance_to_the_conduction_bottom_of_the_other_spin_eV": 0.41, "hole_mass_mₑ": 18, "hole_masses_by_direction_mₑ": {"along c": 6.8, "normal to the bc plane": 46, "along b": "over 50"}, "hole_density_of_states_mass_mₑ": 11, "effective_density_of_valence_states_at_300_K_per_cm3": 8.7e+20, "valence_top_at": "zone-boundary point k = (0, 0, 0.5)", "distance_to_the_next_valence_band_of_its_spin_eV": 2.42, "distance_to_the_valence_top_of_the_other_spin_eV": 2.47}, "ground_state": {"method": "r²SCAN+rVV10", "program": "dft", "energy_above_hull_meV_per_atom": 93, "magnetic_order": "ferromagnetic", "kind_of_order_is_decided_in_this_method": false}, "notes_on_the_results": {"notes": ["The conduction band comes within 0.02 eV of its bottom at the zone-boundary point k = (0, 1, 0.5) too.", "Electrons, whose edge lies at the zone-boundary point k = (0.5, 0.5, −0.5): 1.46 mₑ along c, 130 normal to the bc plane and 220 along b, with a harmonic mean of 4.32. Their band comes within 0.02 eV of that edge at the zone-boundary point k = (0, 1, 0.5), where the gap counts as direct. Their density-of-states mass, that of one band with both spins which would hold as many carriers as all their valleys do, is 7.17 mₑ. At the edge's own wavevector, the next band of its spin lies 0.21 eV higher. Among the states within 0.1 eV of the edge, that vertical distance falls to about 0.12 eV. The other spin's edge lies about 0.41 eV higher.", "The valence band comes within 0.02 eV of its top at the zone-boundary point k = (0, 1, 0.5) too.", "Holes, whose edge lies at the zone-boundary point k = (0, 0, 0.5): 6.77 mₑ along c, 46.0 normal to the bc plane and 42000 along b, with a harmonic mean of 17.7. Their band comes within 0.02 eV of that edge at the zone-boundary point k = (0, 1, 0.5), where the gap counts as direct. Their density-of-states mass, that of one band with both spins which would hold as many carriers as all their valleys do, is 10.6 mₑ. At the edge's own wavevector, the next band of its spin lies 2.61 eV lower. Among the states within 0.1 eV of the edge, that vertical distance falls to about 2.42 eV. The other spin's edge lies about 2.47 eV lower.", "The gap of these bands, 0.42 eV, is well under HSE06's, 0.84, so their edges may be other states than the real ones, or have other shapes.", "The remaining notes are on the crystal's structure and ground state.", "The crystal's relaxation moved far from the starting structure.", "The ground state's moments on protactinium are the spins alone, without the orbital moments that spin–orbit coupling brings. The real moments on protactinium, and their order, may be quite different, or they may vanish.", "The magnetic order is undecided, since the lowest states are too close to rank with confidence."], "on_the_method": {"known_error": "We have no test on magnets or on bands as narrow as its electrons' and holes', whose masses depend strongly on the functional, and whose real carriers often hop as small polarons."}}, "run_times": {"this_property": ["r²SCAN+rVV10 single point with band energies, 6 runs (11 atoms, 240 k-points, spin-polarised): from 26 s (bands at 1 k-point) to 52 s (bands at 320 k-points) on 16 vCPUs (Intel Xeon), summing to 4.2 min.", "BoltzTraP2, band interpolation and Boltzmann transport (11 atoms, 9 bands, 557 irreducible k-points): 5 s on 4 vCPUs (AMD EPYC).", "Together these used 67 vCPU-minutes."]}}